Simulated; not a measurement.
{"formula": "Y8Ge3Te4S", "space_group": "R-3m", "property": "Bader charges", "method": {"name": "r²SCAN+rVV10, with Bader's analysis of the density", "program": "our DFT code", "known_error": "In our tests on over 100 crystals, our DFT code's and VASP's mean charges of an element differed by 0.01 e in the median, and by about 0.3 e at most, in perchlorates, where our DFT code's match a calculation with all the electrons."}, "notes": ["A Bader charge is not an oxidation state: in a salt it's usually smaller, and in an alloy it also counts how the atoms share the space.", "Our own script averages the atoms' charges, and gives any maximum of the density on a bond between two like atoms of a non-metal or metalloid to those atoms.", "Electrons between the atoms, as in an electride, count as an atom's unless the density has a maximum there.", "The values leave out spin–orbit coupling."], "values": {"mean_charges_e": {"Y": 1.72, "Ge": -2.16, "Te": -1.43, "S": -1.61}, "mean_basin_volumes_Å3": {"Y": 16.5, "Ge": 35.1, "Te": 40.1, "S": 30.1}}, "structure": {"cell": {"a": 8.377, "c": 21.11}, "sites": [["Y", "6c", 0, 0, 0.2402], ["Y", "18h", 0.165, 0.835, 0.0941], ["Ge", "9d", 0.5, 0, 0.5], ["Te", "3a", 0, 0, 0], ["Te", "9e", 0.5, 0, 0], ["S", "3b", 0, 0, 0.5]], "relaxed_in": "r²SCAN+rVV10", "starting_structure": "a calculated one from the Alexandria database"}, "ground_state": {"method": "r²SCAN+rVV10", "program": "our DFT code", "energy_above_hull_meV_per_atom": 0, "magnetic_order": "none"}, "run_times": {"this_property": ["Our DFT code, r²SCAN+rVV10 single point with Bader charges (16 atoms, 8×8×8 k-mesh): 34 s on 16 vCPUs (AMD EPYC)."]}}